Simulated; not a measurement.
{"formula": "AuAsTe", "space_group": "Ima2", "property": "orbital make-up of the electronic states", "method": {"name": "r²SCAN+rVV10, with Löwdin's projections of the states", "program": "our DFT code", "known_error": "In our tests on 61 crystals, our DFT code and VASP agreed within 0.05 eV on a centre and 1 point on a share nine times in ten, but another choice of orbitals often changes a share by 10 to 60% of itself, and typically moves a centre by 0.1 eV, or by 0.3 for an early metal's d and 0.7 for a metal's p."}, "notes": ["Our DFT code projects the states on free atoms' orbitals, made orthogonal by Löwdin's method, and our own script averages over energy, so counts and shares are approximate.", "A shell's centre is the mean energy of the middle 80% of its filled states, over all its element's atoms, and its marks are the means around their 10% and 90% points. Its count includes its share of the bonds, so a formally empty shell has one too.", "Energies are from the Fermi level, and states are counted down to −12 eV, or −17 for As 4s, As 4p, Te 5s and Te 5p. A shell may have gaps between its marks, so its centre is a mean and needn't be a level. Weight in a distant band can pull a mark far out, and the centre too.", "Densities of states are of both spins, and are converged to about 5%, except beside narrow peaks and in dips. Those at the Fermi level are averaged over about 0.1 eV, so beside a steep edge they take in its tail.", "The rest of the states lies in shells that aren't named, such as most elements' outer s, or in no orbital, as between the atoms. Most metals' empty p shells aren't projected on, so their neighbours' counts and shares take in part of that weight.", "These states are calculated without spin–orbit coupling, which would split Au 5d and Te 5p."], "values": {"filled_shells": {"Au 5d": {"electrons_per_atom": 9.5, "centre_eV": -4.91, "lower_mark_eV": -6.1, "upper_mark_eV": -3.2}, "As 4s": {"electrons_per_atom": 1.9, "centre_eV": -10.92, "lower_mark_eV": -13.3, "upper_mark_eV": -4.5}, "As 4p": {"electrons_per_atom": 3.4, "centre_eV": -3.51, "lower_mark_eV": -7.3, "upper_mark_eV": -1.0}, "Te 5s": {"electrons_per_atom": 1.9, "centre_eV": -11.84, "lower_mark_eV": -13.5, "upper_mark_eV": -6.6}, "Te 5p": {"electrons_per_atom": 4.1, "centre_eV": -3.57, "lower_mark_eV": -6.9, "upper_mark_eV": -1.0}}, "states_at_the_fermi_level_per_eV_per_atom": 0.31, "mean_states_per_eV_per_atom_in_ranges_from_the_fermi_level": {"−1.5 to 0 eV": 0.35, "−0.3 to 0 eV": 0.3, "0 to 0.3 eV": 0.27, "0 to 1.5 eV": 0.37}, "shares_at_the_fermi_level_percent": {"Te 5p": 41, "As 4p": 35, "Au 5d": 11, "As 4s": 3, "Te 5s": 1, "the rest": 8}, "states_at_the_fermi_level_per_eV_per_atom_of_its_element": {"Au 5d": 0.11, "As 4s": 0.029, "As 4p": 0.33, "Te 5s": 0.014, "Te 5p": 0.38}}, "structure": {"cell": {"a": 3.938, "b": 12.582, "c": 6.196}, "sites": [["Au", "4b", 0.25, 0.2296, 0], ["As", "4b", 0.25, 0.6011, 0.4528], ["Te", "4b", 0.25, 0.6223, 0.0325]], "relaxed_in": "r²SCAN+rVV10", "starting_structure": "a calculated one from the Alexandria database"}, "ground_state": {"method": "r²SCAN+rVV10", "program": "our DFT code", "energy_above_hull_meV_per_atom": 74, "magnetic_order": "none"}, "notes_on_the_results": {"notes": ["Within 1.5 eV of the Fermi level the density of states, per eV and atom and averaged over about 0.1 eV, is highest (0.58) at +1.45 eV. Within 1.5 eV of the Fermi level it is lowest (0.23) at −0.50 eV.", "The remaining notes are on the crystal's structure and ground state.", "The crystal's relaxation began in space group C2 with 6 atoms in the primitive cell, and ended within 0.03 Å of the higher symmetry of space group Ima2."]}, "run_times": {"this_property": ["Our DFT code, r²SCAN+rVV10 single point with density of states (6 atoms, 490 k-points, 2,592-point k-mesh for the density of states): 76 s on 16 vCPUs (Intel Xeon)."]}}